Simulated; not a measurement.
{"formula": "Ca3SeS2", "space_group": "P-3m1", "property": "point defect", "of": {"defect": "Ca vacancy", "site": ["Ca", "1a", 0, 0, 0]}, "method": {"name": "HSE06 supercell at one k-point, with the atoms held where r²SCAN left them after a search in PBEsol, and corrected for its size", "program": "VASP 6.6.1, with our DFT code for the band gap and the permittivities, and pydefect 0.10.1 for the correction", "known_error": "This sort of defect wasn't checked systematically, but donors' levels deeper than 0.1 eV were 0.3 eV from measured ones on average, and anion vacancies' 0.5 eV; it binds localised holes less deeply than our study in r²SCAN, by up to 2 eV in the widest gaps."}, "notes": ["At a charge of 0 or above, the vacancy's holes can bond the anions around it in many ways. So further starting structures brought those anions together, or moved one towards the empty site. The most promising new structures, if any, were also relaxed in r²SCAN, and count where it finds them clearly lower. A still lower one isn't ruled out.", "Only the nearest neighbours are listed, so longer bonds may be left out.", "The remaining notes are on the crystal's structure and ground state.", "The gap in r²SCAN is typically 20 to 30% too narrow, by our tests."], "caution": "Some of these results are doubtful; see the notes after them.", "values": {"host_band_gap_eV": 3.11, "stable_charges": null, "transition_levels": [{"charges": "+2/-2", "above_valence_band_eV": null, "below_conduction_band_eV": null}]}, "structure": {"cell": {"a": 4.083, "c": 10.008}, "sites": [["Ca", "1a", 0, 0, 0], ["Ca", "2d", "1/3", "2/3", 0.3255], ["Se", "1b", 0, 0, 0.5], ["S", "2d", "1/3", "2/3", 0.8372]], "relaxed_in": "r²SCAN", "starting_structure": "a calculated one from the Open Quantum Materials Database"}, "ground_state": {"method": "r²SCAN", "program": "our DFT code", "energy_above_hull_meV_per_atom": 7, "magnetic_order": "none"}, "notes_on_the_results": {"notes": ["Charges from +2 to −2 were calculated, in a supercell of 54 atoms whose images lie 12.2 Å apart. There, at one mean-value k-point, away from Γ, VASP relaxed 23 defect structures with PBEsol, and then, with r²SCAN, the best at each charge that the defect held. A relaxation stops, often at its first step in the second functional, once it is predicted to gain under 4 meV more in the first or 8 meV in the second, and that gain is counted. One that runs out of steps may have up to 50 meV left. The size correction (after Kumagai and Oba) uses a static permittivity of 10.9 to 11.0 by axis. Of two sites it is on the one that is lowest at a charge of −2, by 0.07 eV in PBEsol. Its other charges were started only there, and on another site its levels may differ.", "VASP then ran HSE06 on four of the defect's structures and on the perfect cell, with the atoms held. Those are the states that were stable in r²SCAN or might become so, and the hybrid hasn't tested any other charge. The valence-band top is the perfect cell's highest level, moved by r²SCAN's step from its k-point to the true top, and the gap of 3.1 eV is HSE06's by our DFT code.", "As the Fermi level rises through the gap, the defect's charge seems to go from +2 to −2. (+2/−2) isn't settled: at a charge of −1, the study in r²SCAN, with self-interaction taken out, traps its hole, and the hybrid binds it less than that study does, and by under 0.6 eV if at all, on a structure from that study. Whatever that state's energy, the charges 0 and −2 cross 0.45 eV above the valence-band top and 2.66 eV below the conduction-band bottom. The charge of +2 may not be stable at all, since the state at a charge of −1 may lie lower.", "Counting from the valence-band top, the study from r²SCAN's energies, in the same gap, has (+2/−1) unsettled at 0.24 eV; (−1/−2) at 0.69 eV. That study's energy at a charge of −1 isn't plain r²SCAN's, whose self-interaction tends to spread a carrier. The trapped hole's energy is taken from its orbital, as calculated in the same structure without that carrier. Not all of that study's levels are settled.", "At a charge of −2, its 6 nearest S (at first 2.87 Å away) move about 0.1 Å outwards. At a charge of +2, one S atom nearby moves 2.4 Å, into the empty site, and then has 2 S at 2.10 Å.", "With self-interaction taken out, the study in r²SCAN traps a hole 0.69 eV from the valence-band top, at a charge of −1. Methods can differ by half an eV or more on such a carrier, even on one structure.", "These further numbers aren't settled. A state at a charge of −1 isn't counted, since a carrier is bound less than in r²SCAN with its self-interaction taken out. If it is counted, then by HSE06's own states, at +2, 0, −1 and −2, the metastable (−1/−2) lies 0.25 eV above the valence-band top, and (+2/−2) lies 0.46 eV above the valence-band top. The energy of so spread a hole depends on the cell. At its one k-point, the perfect crystal's highest filled level lies 0.13 eV below the valence-band top, and the hole gains up to 0.10 eV by exchange with itself.", "HSE06 often makes so wide a gap too narrow, by a few tenths of an eV or, in the widest, by over 2 eV, so levels may lie further from one edge or both than is given, and one just inside the true gap may be missed."]}, "run_times": {"this_property": ["Our DFT code, r²SCAN single point (6 atoms, 72 k-points): 5 s on 4 vCPUs (Intel Xeon).", "Our DFT code, HSE06 single point (6 atoms, 72 k-points): 17 s on 16 vCPUs (AMD EPYC).", "Our DFT code, r²SCAN single point with band energies (6 atoms, 144 k-points, bands at 4 k-points): 5 s on 4 vCPUs (Intel Xeon).", "Our DFT code, r²SCAN DFPT Γ-point phonons, permittivity and Born charges with their ground state (6 atoms, 72 k-points, further k-points of its own for the field's response): 41 s on 4 vCPUs (Intel Xeon).", "pydefect, finite-size charge corrections, 25 runs: 2 to 4 s each on 4 vCPUs, summing to 55 s.", "Its runs, timed or not, include those on the perfect crystal, and the semilocal search for the defect's structures."]}}